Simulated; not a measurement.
{"formula": "NbSeI3", "space_group": "C2/c", "property": "band gap under pressure", "method": {"name": "r²SCAN+rVV10, from cells of slightly less and more volume with the shape and atoms relaxed, at 0 K", "program": "dft", "known_error": "In our tests of r²SCAN on nine mostly stiff crystals without moments, the gap's dE/d ln V was on average 1.0 eV from the measured one and its dE/dP 7 meV per GPa, though a soft crystal's error per GPa can be many times that."}, "notes": ["Its molecules, chains or layers are only weakly bound to one another, so the modulus, and any slope per GPa, is rough.", "The slopes leave out spin–orbit coupling, which can change them."], "caution": "Some of these results are doubtful; see the notes after them.", "structure": {"cell": {"a": 7.122, "b": 14.005, "c": 13.749, "beta": 99.65}, "sites": [["Nb", "8f", 0.0678, 0.0611, 0.1568], ["Se", "8f", 0.1541, 0.1919, 0.2952], ["I", "8f", 0.1263, 0.3525, 0.9088], ["I", "8f", 0.1564, 0.1015, 0.5338], ["I", "8f", 0.2551, 0.0555, 0.8085]], "relaxed_in": "r²SCAN+rVV10", "starting_structure": "a calculated one from the Materials Project"}, "values": {"gap_slope_with_pressure_meV_per_GPa": -43.5, "gap_slope_with_log_volume_eV": 0.69, "least_direct_gap_slope_with_log_volume_eV": 1.02, "hydrostatic_bulk_modulus_GPa": 15.8}, "ground_state": {"method": "r²SCAN+rVV10", "program": "dft", "energy_above_hull_meV_per_atom": 2, "band_gap_eV": 0.88, "band_gap_with_spin_orbit_eV": 0.87, "magnetic_order": "none"}, "notes_on_the_results": {"notes": ["With 2% less and more volume (steps of 0.02 in ln V), and the shape and atoms relaxed, the pressure changes by +0.35 and −0.29 GPa, which is a bulk modulus of 15.8 GPa. Each 1% of volume changes a by 0.39%, b by 0.51% and c by 0.07%, and the angles too.", "The r²SCAN+rVV10 gap changes by −15 meV when squeezed and by +13 meV when stretched, so dE/d ln V is 0.69 eV and dE/dP is −43.5 meV per GPa.", "The least direct gap changes by −20 meV when squeezed and by +20 meV when stretched, so its dE/d ln V is 1.02 eV and its dE/dP is −64.3 meV per GPa.", "A slope of under 1 eV in the volume is within the method's error, so even its sign is unsure.", "The remaining notes are on the crystal's structure and ground state.", "At its size, the gap in r²SCAN+rVV10 is typically 20 to 40% too narrow, by our tests, and can be under half the real one."]}, "run_times": {"this_property": ["r²SCAN+rVV10 relaxation in a fixed cell, 9 runs (20 atoms, 75 k-points): from 11 s (1 step) to 98 s (5 steps) on 16 vCPUs, summing to 7.8 min.", "r²SCAN+rVV10 single point with band energies, 3 runs (20 atoms, 40 k-points): from 21 s (bands at 29 k-points) to 37 s (bands at 33 k-points) on 16 vCPUs (Intel Xeon), summing to 79 s.", "Together these used 2.4 vCPU-hours."]}}